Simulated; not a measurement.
{"formula": "Zr2MoIr", "space_group": "Fm-3m", "property": "optical response and colour of a metal", "method": {"name": "r²SCAN", "program": "dft", "known_error": "In our tests on 21 metals, its reflectance near 633 nm missed the measured one by 4 percentage points in the median, but by 19 to 28 in copper, TiN and AuAl₂, and in an earlier test by 38 in VN."}, "notes": ["The spectrum is that of independent particles, without local fields or spin–orbit coupling. The free electrons' damping isn't calculated, but taken as 0.1 eV. The transitions between bands are smeared by 0.1 eV, and their lifetimes, which would smooth peaks and dips, are left out.", "A reflectance is a flat surface's at normal incidence, and the colour is that of its mirror reflection in daylight. They and ε are means over polarisations. The film is free-standing and has that mean ε, and the sunlight is AM1.5G. The sphere is far smaller than the wavelength, and a value for a range is a mean over photon energy. The dip is the lowest clear local minimum from 390 to 750 nm, and its place is only rough.", "The lowest plasmon is taken as the first energy at which ε₁ rises through zero with an ε₂ under 2, or under 5 if that zero is sharp. The strongest peak of energy loss can lie far higher. Over 8 eV ε₁ often grazes zero, so the plasmon can be many eV wide, and another zero could have counted. Its energy hasn't been tested against measurement."], "values": {"unscreened_plasma_energy_of_free_electrons_eV": 5.6, "lowest_plasmon_eV": 13.29, "interband_onset_eV": null, "reflectance_percent": {"450 nm": 58, "550 nm": 50, "633 nm": 56, "650 nm": 57}, "permittivity_at_633_nm": {"ε1": 3.0, "ε2": 25}, "dip_in_reflectance": {"wavelength_nm": 540, "reflectance_percent": 50}, "interband_ε2": {"0.5 eV": 42, "0.75 eV": 23, "1 eV": 24, "1.25 eV": 23, "1.5 eV": 23, "2 eV": 24, "3 eV": 28, "5 eV": 12}, "colour_CIELAB": {"L*": 77, "a*": 5, "b*": -5, "C*": 7}, "sunlight_absorbed_by_an_opaque_piece_percent": 41, "daylight_through_a_10_nm_film_percent": 19, "absorption_of_a_small_sphere_in_water_um2_per_um3": {"400 to 700 nm": 8.8, "700 to 1350 nm": 4.9}, "mean_interband_ε2_from_800_to_2500_nm": 25}, "structure": {"cell": {"a": 6.591}, "sites": [["Zr", "8c", 0.25, 0.25, 0.25], ["Mo", "4a", 0, 0, 0], ["Ir", "4b", 0.5, 0.5, 0.5]], "relaxed_in": "r²SCAN", "starting_structure": "a calculated one from the Alexandria database"}, "ground_state": {"method": "r²SCAN", "program": "dft", "energy_above_hull_meV_per_atom": 32, "magnetic_order": "none"}, "notes_on_the_results": {"notes": ["The mean ε₁ first rises through zero at 1.19 eV, but with an ε₂ of 25 that is too damped to count as a plasmon. The lowest zero that is sharp, or has little loss, is the plasmon at 13.29 eV.", "Up to 8 eV, the mean ε₂ of the transitions between bands has local peaks of 30 at 1.8 eV and 31 at 2.8 eV. It is already over 1 at 0.3 eV, the lowest energy that is looked at, so no onset is given. A clear window, in which it stays under 1 just above the plasmon, is looked for only where the plasmon lies under 5 eV.", "The absorption of a small sphere of it in water has no strong, clear peak between 0.5 and 5 eV, but rises to 43 μm² per μm³ by 5 eV. The sphere's plasmon needs ε₁ near −3.5 and a small ε₂."]}, "run_times": {"this_property": ["r²SCAN single point with independent-particle optics (4 atoms, 1,024 k-points, 70 bands, k·p interpolation between the k-points): 27 s on 4 vCPUs (AMD EPYC)."]}}